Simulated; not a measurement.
{"formula": "Ge2Sb2Te5", "space_group": "Cm", "property": "relaxed structure and formation energy", "method": {"name": "r²SCAN+rVV10", "program": "dft", "known_error": "On compounds with a large volume per atom in our tests, it missed measured formation enthalpies by 0.06 eV per atom and volumes by 1.7% on average. Its competing phases and elements may have used one too. Put on one zero, their energies agreed within 0.13 meV per atom in nine of ten, but about one magnetic run in fifty ended in another state."}, "notes": ["The values with spin–orbit coupling rest on a further run, with no atom moved. All the others leave it out.", "The hull is built from a list of measured and predicted phases of these elements, in the same method. Most of those were relaxed by a learned potential and then loosely by DFT, which in a few left the potential's cell as it was.", "A label such as Ge1 counts that element's sites, in the structure's order.", "The formation energy is relative to diamond Ge, rhombohedral Sb and trigonal Te.", "The relaxed crystal is itself among the listed phases, one from the Materials Project."], "caution": "Some of these results are doubtful; see the notes after them.", "values": {"formation_energy_eV_per_atom": -0.046, "energy_above_hull_meV_per_atom": 58, "cohesive_energy_eV_per_atom": 2.96, "band_gap_eV": 0.0, "states_at_fermi_level_per_eV_per_atom": 0.03, "unenhanced_sommerfeld_coefficient_mJ_per_K2_per_mol_of_atoms": 0.07, "density_g_per_cm3": 6.14, "volume_Å3_per_atom": 30.86, "magnetic_order": "none", "formation_energy_with_spin_orbit_eV_per_atom": -0.04, "band_gap_with_spin_orbit_eV": 0.0, "states_at_fermi_level_with_spin_orbit_per_eV_per_atom": 0.05, "dimensions_of_bonding": 3, "is_polar": true, "nearest_neighbours_Å": {"Ge–Te": 2.73, "Sb–Te": 2.85}, "neighbours": {"Ge1 and Ge2": "6 Te at 2.73 to 3.31 Å [GeTe₆ octahedron, uneven bonds, angles 77 to 100°]", "Sb1 and Sb2": "6 Te at 2.85 to 3.32 Å [SbTe₆ octahedron, uneven bonds, angles 82 to 97°]", "Te1": "2 Ge at 2.83 and 3.24 Å and 3 Sb (2 at 3.02 and 1 at 3.18 Å)", "Te2": "2 Ge at 2.75 and 3.18 Å and 2 Sb at 2.85 and 3.21 Å", "Te3": "3 Ge (1 at 2.73 and 2 at 3.03 Å) and 2 Sb at 3.10 and 3.32 Å", "Te4": "2 Sb at 3.00 and 3.01 Å and 3 Ge (2 at 3.04 and 1 at 3.22 Å)", "Te5": "2 Ge at 2.81 and 3.31 Å and 3 Sb (1 at 2.96 and 2 at 3.04 Å)"}, "lowest_mixture_of_other_formulas": [{"formula": "GeSbTe3", "space_group": "R-3", "share_of_atoms": 0.694, "formation_energy_eV_per_atom": -0.108, "structure_is_by_analogy": true}, {"formula": "GeSb6Te10", "space_group": "R-3m", "share_of_atoms": 0.236, "formation_energy_eV_per_atom": -0.123, "structure_is_by_analogy": true}, {"formula": "Ge", "share_of_atoms": 0.069}], "energy_above_that_mixture_meV_per_atom": 58}, "measured": ["Measured on Ge2Sb2Te5 (phase not stated): density 6.15 g/cm³ (approximate).", "Measured on Ge2Sb2Te5 (trigonal, P-3m1): density 6.35 g/cm³ (single crystal, X-ray density).", "Measured on Ge2Sb2Te5 (trigonal, P-3m1): density 6.441 g/cm³ (X-ray density).", "Measured on Ge2Sb2Te5 (layered tetradymite-like, P-3m1): formation enthalpy -96.16 kJ/mol, or -0.1107 eV/atom (298 K, silver-saturated, extrapolated from 455-505 K, EMF of galvanic cells).", "Measured on Ge2Sb2Te5 (layered tetradymite-like, P-3m1): formation enthalpy -96.16 kJ/mol (298 K, silver-saturated, extrapolated from 455-505 K, EMF of galvanic cells).", "Measured on Ge2Sb2Te5 (amorphous): optical gap 0.7 eV (approximate).", "Measured on Ge2Sb2Te5 (phase not stated): optical gap 0.5 eV (polycrystal, optical absorption).", "Measured on Ge2Sb2Te5 (amorphous): optical gap 0.7 eV (optical absorption)."], "structure": {"cell": {"a": 13.703, "b": 6.035, "c": 9.691, "beta": 136.11}, "sites": [["Ge", "2a", 0, 0, 0], ["Ge", "2a", 0.208, 0, 0.8004], ["Sb", "2a", 0.3817, 0, 0.5731], ["Sb", "2a", 0.5973, 0, 0.4206], ["Te", "2a", 0.079, 0, 0.4054], ["Te", "2a", 0.2747, 0, 0.1896], ["Te", "2a", 0.4848, 0, 0.0058], ["Te", "2a", 0.6879, 0, 0.8102], ["Te", "2a", 0.891, 0, 0.6189]], "relaxed_in": "r²SCAN+rVV10", "before_relaxation": {"source": "a calculated one from the Materials Project", "space_group": "Cm", "cell": {"a": 13.678, "b": 6.132, "c": 9.672, "beta": 134.93}, "sites": [["Ge", "2a", 0, 0, 0], ["Ge", "2a", 0.2131, 0, 0.8232], ["Sb", "2a", 0.3855, 0, 0.5937], ["Sb", "2a", 0.5956, 0, 0.4232], ["Te", "2a", 0.0974, 0, 0.4139], ["Te", "2a", 0.2908, 0, 0.2012], ["Te", "2a", 0.489, 0, 0.0046], ["Te", "2a", 0.7021, 0, 0.8149], ["Te", "2a", 0.9026, 0, 0.6246]]}}, "notes_on_the_results": {"notes": ["DFT reaches this structure both by itself and after a learned potential has taken the relaxation's first steps. No distortion of lower symmetry was looked for, except any that an order of spins or orbitals brings, so the crystal may be unstable against one.", "The states at the Fermi level are averaged over about 0.1 eV. Its bands overlap so little that this average may be what gives it most of them, so they and the Sommerfeld coefficient are only rough.", "Through its 6 Te, each Ge shares edges with 3 Ge and 6 Sb, and corners with 3 Ge (Ge–Te–Ge 167 to 170°) and 2 Sb. Through its 6 Te, each Sb shares edges with 6 Ge and 3 Sb, and corners with 2 Ge and 3 Sb (Sb–Te–Sb 166 to 177°).", "Another structure of this formula, one from the Materials Project in space group P-3m1, whose strongest bonds, judged by their lengths, form layers, lies 35 meV per atom below the crystal. That structure has a formation energy of −0.080 eV per atom and 31.1 Å³ per atom, and is listed with 9 atoms in its primitive cell. On its own mesh of k-points, that structure's gap is 0.7 eV in r²SCAN+rVV10 (a full calculation, which looks between those k-points, may find it up to 1 eV narrower, or closed).", "No moments survive from a start with parallel spins.", "It has no gap, as the valence and conduction bands overlap, by at least 0.14 eV.", "With spin–orbit coupling it has no gap, as the valence and conduction bands overlap by at least 0.22 eV. Without it there is none, as they overlap by at least 0.14 eV. The two overlaps come from different k-points, so a change in them needn't all be the coupling's.", "Its bands, in r²SCAN+rVV10, touch or overlap only slightly, and that functional can close a real gap."]}, "run_times": {"relaxation_and_ground_state": ["The learned potential PET-MAD, first guess at the structure, which DFT may not use (9 atoms): 13 s on 4 vCPUs (Intel Xeon).", "r²SCAN+rVV10 single point, 5 runs (9 atoms): from 10 s (45 k-points, light settings) to 29 s (144 k-points) on 4 vCPUs, summing to 95 s.", "r²SCAN+rVV10 relaxation, 2 runs (9 atoms): 13 s (48 k-points, 9 steps) and 14 s (72 k-points, 8 steps) on 16 vCPUs (AMD EPYC).", "r²SCAN+rVV10 single point with band energies, 3 runs (9 atoms, 100 k-points): from 10 s (bands at 60 k-points) to 15 s (bands at 84 k-points) on 16 vCPUs (AMD EPYC), summing to 37 s.", "r²SCAN+rVV10 single point with band energies (9 atoms, 100 k-points, bands at 14 k-points): 25 s on 4 vCPUs (AMD EPYC).", "r²SCAN+rVV10 single point with density of states (9 atoms, 75 k-points, 600-point k-mesh for the density of states): 9 s on 16 vCPUs (AMD EPYC).", "r²SCAN+rVV10+SOC single point with density of states (9 atoms, 75 k-points, 600-point k-mesh for the density of states): 2.5 min on 16 vCPUs (AMD EPYC).", "r²SCAN+rVV10+SOC single point with band energies (9 atoms, 75 k-points, bands at 14 k-points): 22 s on 16 vCPUs (AMD EPYC).", "Together these used 74 vCPU-minutes."]}}